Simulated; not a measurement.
{"formula": "BaV2O6·H2O", "space_group": "P2_12_12_1", "property": "relaxed structure and ground state", "method": {"name": "vdW-DF3-opt2", "program": "VASP 6.6.1", "in_general": "The crystal is relaxed with density functional theory in VASP, a plane-wave PAW code, using vdW-DF3-opt2, a nonlocal van der Waals functional, with spin. DFT starts from a learned potential's guess (PET-MAD or PET-OMat) where that lies near the starting structure, and from the starting structure too where the guess goes far. A few collinear magnetic orders are tried wherever a moment survives, and the relaxation keeps the starting symmetry unless such an order lowers it. All this is at 0 K, for perfectly ordered crystals, without zero-point energy, spin–orbit coupling or a Hubbard U. VASP gives the energies, forces and stresses, and our own optimiser moves the atoms and the cell, with the stress corrected for the finite cutoff."}, "values": {"volume_Å3_per_atom": 13.41, "density_g_per_cm3": 3.64, "formation_energy_eV_per_atom": -2.368, "band_gap_eV": 3.06, "least_direct_gap_eV": 3.1, "magnetic_order": "none"}, "structure": {"cell": {"a": 7.357, "b": 8.981, "c": 9.744}, "sites": [["Ba", "4a", 0.2356, 0.1037, 0.4726], ["V", "4a", 0.0316, 0.7707, 0.6771], ["V", "4a", 0.22, 0.4954, 0.4911], ["O", "4a", 0.0059, 0.2361, 0.6587], ["O", "4a", 0.0525, 0.5942, 0.5906], ["O", "4a", 0.0999, 0.3787, 0.3938], ["O", "4a", 0.1008, 0.8578, 0.3397], ["O", "4a", 0.1429, 0.606, 0.0864], ["O", "4a", 0.1583, 0.3755, 0.8868], ["O", "4a", 0.2174, 0.8736, 0.6709], ["H", "4a", 0.0133, 0.8695, 0.263], ["H", "4a", 0.1529, 0.758, 0.3295]], "relaxed_in": "vdW-DF3-opt2", "starting_structure": "one from the Crystallography Open Database (Avtamonova et al., Izvestiya Akademii Nauk SSSR, Neorganicheskie Materialy, 1988), to which we added H by geometry", "before_relaxation": {"space_group": "P2_12_12_1", "cell": {"a": 7.412, "b": 9.011, "c": 9.741}, "sites": [["Ba", "4a", 0.2448, 0.0999, 0.4794], ["V", "4a", 0.0343, 0.7667, 0.6771], ["V", "4a", 0.2296, 0.4954, 0.4953], ["O", "4a", 0.0089, 0.2387, 0.6584], ["O", "4a", 0.054, 0.5894, 0.5916], ["O", "4a", 0.118, 0.3785, 0.396], ["O", "4a", 0.125, 0.861, 0.321], ["O", "4a", 0.1341, 0.6052, 0.0925], ["O", "4a", 0.144, 0.3736, 0.8959], ["O", "4a", 0.2213, 0.8639, 0.6709], ["H", "4a", 0.0615, 0.8351, 0.2348], ["H", "4a", 0.1735, 0.7696, 0.3637]]}}, "notes_on_the_results": {"notes": ["Relaxed BaV₂O₆·H₂O: space group P2_12_12_1, 48 atoms in the primitive cell, 13.41 Å³ per atom, 3.64 g/cm³", "Neighbours: Ba has 10 O at 2.75 to 3.00 Å. V1 and V2 have 4 O at 1.65 to 1.80 Å [VO₄ tetrahedron, angles 105 to 114°]. O1, O3, O5 and O7 have 1 V at 1.65 to 1.67 Å and 2 Ba at 2.75 to 2.98 Å. O2 has 2 V at 1.80 Å (138° apart) and 1 Ba at 3.00 Å. O4 has 2 H at 0.98 and 0.99 Å (106° apart) and 1 Ba at 2.75 Å. O6 has 2 V at 1.78 and 1.80 Å (158° apart). H1 has 1 O at 0.99 Å, and faces 1 O at 1.74 Å (O–H···O 167°). H2 has 1 O at 0.98 Å, and faces 1 O at 1.92 Å (O–H···O 146°). The shortest V–V distance is 3.36 Å and Ba–V 3.52 Å.", "DFT ends in this structure both from the starting structure and from a learned potential's guess.", "Formation energy: −2.368 eV per atom, from bcc Ba (space group Im-3m), bcc V (space group Im-3m), O₂ molecules and H₂ molecules.", "Magnetism: no moments survive from a start with parallel spins.", "Band gap (vdW-DF3-opt2): 3.06 eV, indirect, from Γ to the zone-boundary point k = (0.5, 0.5, 0). The least direct gap is 3.10 eV, at Γ. Here k is in the reciprocal axes of the conventional cell."]}, "run_times": {"this_calculation": ["The learned potential PET-OMat, first guess at the structure, which DFT may not use (48 atoms): 13 s on 4 vCPUs (Intel Xeon).", "VASP, vdW-DF3-opt2 single point, 3 runs (48 atoms): from 5.5 min (8 k-points, spin-polarised, light settings) to 7.0 min (36 k-points) on 32 vCPUs, summing to 19 min.", "The learned potential PET-OMat, finite-difference Hessian to precondition DFT's relaxation, 2 runs (48 atoms): 16 s each on 4 vCPUs (Intel Xeon).", "VASP, vdW-DF3-opt2 relaxation, 2 runs (48 atoms, 8 k-points): 27 min (12 steps) and 40 min (14 steps) on 32 vCPUs (AMD EPYC).", "VASP, vdW-DF3-opt2 single point with band energies (48 atoms, 3×3×3 k-mesh, bands at 51 k-points): 18 min on 32 vCPUs (AMD EPYC).", "Together these used 55 vCPU-hours."]}}